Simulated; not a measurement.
{"material": "amorphous SiO₂/largely crystalline HfO₂ with an oxide layer of 50% Dy and 50% Zr, at 3.6×10¹⁴ cations/cm²", "family": "thinner and thicker dipole layers between amorphous silica and largely crystalline hafnia", "design": {"dopant": "Dy", "codopant": "Zr", "share": 50, "cations": 4}, "added_cations_1e14_per_cm2": {"Dy": 1.81, "Zr": 1.81}, "method": "Learned potentials made this structure. NEP89 quenched the two films, and PET-MAD relaxed them, and then, with every mass set to 25 u, melted the middle of the stack at 5000 K, held it at 3200 K for 4.5 ps, cooled it to 1400 K in 9 ps and then to 100 K, and relaxed it. r²SCAN in our DFT code at 500 eV (PAW, Γ point, dipole correction) then relaxed it for up to 12 steps, towards 0.12 eV/Å. Atoms tagged 0 stayed where the potentials put them, and those tagged 2 moved as one body. The undoped stacks' and crystalline oxides' values were calculated beforehand in our DFT code, with the same PAW files. A threshold shift is the vacuum step of a blank, which is the same stack with a layer of HfO₂, less this stack's. The learned potential is poor for open 4f shells, so it melted Y in place of Dy, and only the DFT relaxation tells the two apart. There Dy is trivalent, with its 4f electrons held in the core, so their levels are left out of the gap. The blank's layer has as many cations as this one. What HSE06 adds to the blank is taken from a blank with eight. No cell was tested for whether bonds still join the silica to the hafnia.", "check_against_measurements": "At this dose the method failed its check. With La, Al and Y, mean shifts from the blank were 0.165 V off, where predicting no shift gives 0.166, though the three came out in the measured order. From the stack with no layer, which wasn't the check's zero, they were 0.05 V off. The measured values were interpolated or scaled from other doses, and the other elements and quantities are unchecked at this one. Measured with Dy alone, in other stacks: about −0.25 V from a 1 nm cap, of which an unknown share reached the interface (Van Elshocht et al., Journal of Vacuum Science and Technology B 27, 209, 2009). No measured shift was compared for Zr.", "limits": "There is no silicon channel, gate metal or fixed charge, and the layer was put at the interface by hand. The potentials have no explicit long-range electrostatics. PET-MAD's energies favour large dipoles more than r²SCAN's do, so it probably exaggerates differences between layers. The slab's free faces can set its gap. The melt's height is fixed by an assumed volume for each oxide, which the added thickness mostly repeats.", "note": "This is one small glass. Its step scatters from glass to glass by 0.6 to 1.2 V, depending on the layer, so only the mean of many is a prediction. A state's shares are as our DFT code divides it among the atoms, and another division would give other shares.", "caution": "Some of these results are doubtful; see the notes after them.", "zero_of_the_shifts": "The blank only adds HfO₂ to HfO₂, which should shift nothing, yet its vacuum step lies 0.21 ± 0.05 V from that of the stack with no layer, for an unknown cause. So the zero of these shifts is unsure by about that much, and those from the blank were mostly more negative than the measured ones. This layer's mean shift is negative from the blank and positive from the stack with no layer, so the calculation doesn't show which way it moves a threshold.", "threshold_shift_of_all_cells_V": {"mean": -0.064, "standard_error": 0.065, "cells": 128, "mean_from_the_stack_with_no_layer": 0.15}, "r2SCAN": {"vacuum_step_hafnia_less_silica_eV": -2.486, "slab_gap_eV": 3.85, "highest_filled_state_shares": {"O": 0.95, "Si": 0.03, "Hf": 0.0, "Zr": 0.0, "Dy": 0.02}, "lowest_empty_state_shares": {"O": 0.4, "Si": 0.0, "Hf": 0.6, "Zr": 0.0, "Dy": 0.0}, "threshold_shift_V": 1.426, "largest_force_left_eV_per_angstrom": 0.101, "dopants": {"Dy": {"effective_coordination_number": 4.4, "oxygen_bond_angstrom": 2.208, "share_of_its_oxygens_on_Si": 0.78, "share_of_its_oxygens_on_Hf": 0.22}, "Zr": {"effective_coordination_number": 4.31, "oxygen_bond_angstrom": 2.021, "share_of_its_oxygens_on_Si": 0.67, "share_of_its_oxygens_on_Hf": 0.44}}, "Si_O_Si_bridges": 40, "oxygens_on_one_Si": 16, "O_O_bonds": 0}, "structure_from_the_learned_potentials": {"cell_angstrom": [10.5, 10.5, 28.0], "elements": "O O Si O O O O Si Si O O Si O O O Si O O Si Si Si O O Si O O O Si O O Si Si O O O O O Si Si O O O Si Si O O Si O O Si O O O O O O O O O Si O Si Si O O O O Si Si O O Si Hf O O O Hf Hf O O O Hf O Hf O Hf Hf O O Hf Hf O O O O Hf O O O O Hf Hf O Hf Hf O O O O O O O O O Hf Hf Hf Hf O O O O O Hf O O Hf O O O O Hf O O O Hf Hf O O O Hf O O O O O Zr O Zr Dy O Dy O O O", "tags": "10001011101011000110110111110011001110110101000100010101111001010000100011221212111121222222212221121212211211221112122212211111111212221122122111111111111", "positions_angstrom": [[9.693, 1.915, 11.084], [0.514, 7.755, 8.108], [7.578, 5.099, 6.147], [5.448, 2.96, 7.501], [5.797, 7.955, 13.632], [6.96, 9.418, 5.929], [9.189, 4.48, 11.768], [9.126, 2.973, 12.225], [3.352, 0.124, 9.632], [1.35, 4.02, 5.562], [8.276, 9.466, 12.937], [0.034, 3.964, 6.547], [2.54, 0.441, 10.955], [5.698, 0.244, 16.868], [3.249, 5.728, 5.792], [6.077, 6.374, 8.4], [7.47, 6.648, 5.573], [9.86, 6.404, 9.875], [9.17, 0.532, 10.289], [3.808, 7.034, 6.557], [5.146, 4.998, 10.746], [5.982, 4.163, 11.831], [5.039, 7.69, 5.728], [6.159, 2.563, 12.108], [3.042, 4.091, 13.879], [7.694, 2.41, 12.658], [7.655, 0.018, 10.502], [5.03, 7.084, 14.802], [6.71, 7.757, 7.833], [0.316, 5.029, 7.738], [6.214, 0.418, 9.849], [1.104, 0.447, 14.676], [4.504, 6.445, 7.931], [2.979, 3.756, 7.634], [10.207, 2.917, 13.469], [2.387, 1.261, 14.09], [0.111, 5.415, 18.859], [4.164, 3.02, 8.458], [2.311, 5.23, 11.098], [10.074, 9.904, 10.99], [4.05, 3.232, 5.31], [1.858, 6.012, 9.73], [5.555, 2.891, 5.894], [9.87, 9.473, 12.564], [9.461, 0.794, 8.741], [3.743, 1.508, 8.866], [9.966, 0.881, 7.211], [4.863, 10.008, 9.976], [0.534, 10.145, 6.898], [2.902, 4.169, 6.042], [2.411, 9.718, 8.638], [6.084, 6.096, 9.988], [6.595, 4.036, 5.382], [3.843, 5.69, 11.407], [0.008, 2.388, 6.934], [5.222, 2.033, 13.27], [5.147, 7.91, 16.252], [3.485, 6.694, 14.36], [1.533, 5.796, 12.525], [0.559, 6.25, 8.749], [9.084, 4.483, 5.981], [7.451, 8.199, 13.617], [1.488, 8.949, 7.552], [4.543, 3.964, 9.678], [8.576, 0.774, 6.401], [6.12, 1.372, 5.719], [6.996, 5.216, 7.682], [7.029, 0.372, 6.655], [2.369, 5.536, 13.997], [2.605, 8.134, 6.666], [6.599, 0.377, 8.28], [6.583, 7.89, 6.209], [1.617, 1.796, 17.527], [3.003, 8.906, 18.943], [6.487, 5.38, 22.682], [1.568, 0.132, 20.876], [4.337, 3.662, 18.443], [2.679, 8.879, 21.158], [8.725, 5.165, 15.325], [9.345, 3.63, 20.678], [5.773, 3.33, 16.596], [1.518, 5.611, 17.417], [7.7, 8.521, 15.186], [9.528, 3.652, 18.62], [4.044, 1.882, 22.646], [1.852, 8.904, 17.079], [0.092, 0.129, 22.263], [4.098, 0.133, 20.682], [9.293, 1.882, 22.638], [2.682, 1.882, 21.167], [7.929, 5.379, 21.154], [9.292, 5.385, 22.634], [6.488, 8.875, 22.683], [2.95, 1.86, 19.089], [1.236, 1.88, 22.69], [5.343, 0.126, 22.267], [4.095, 3.629, 20.683], [2.88, 7.087, 17.068], [8.455, 8.885, 18.942], [6.814, 3.628, 20.875], [4.388, 7.199, 18.421], [5.342, 7.127, 22.261], [0.031, 8.038, 12.715], [5.343, 3.628, 22.268], [7.93, 1.879, 21.16], [8.426, 3.264, 16.862], [2.917, 5.299, 18.947], [1.565, 3.63, 20.877], [5.397, 5.44, 18.104], [5.566, 8.843, 18.628], [9.342, 7.129, 20.671], [6.815, 0.128, 20.873], [8.119, 5.192, 18.965], [1.214, 5.369, 15.219], [6.904, 1.809, 17.368], [0.09, 3.63, 22.266], [6.921, 8.963, 16.922], [2.679, 5.382, 21.16], [1.234, 5.382, 22.684], [9.346, 0.134, 20.676], [8.043, 6.938, 12.785], [4.093, 7.127, 20.676], [6.487, 1.876, 22.687], [4.359, 0.124, 18.525], [8.12, 1.918, 19.051], [0.358, 7.417, 17.411], [9.413, 0.235, 18.622], [5.455, 1.935, 18.787], [0.532, 3.731, 17.122], [2.992, 0.278, 17.02], [3.045, 3.308, 16.943], [0.09, 7.129, 22.258], [0.65, 10.21, 17.952], [1.562, 7.13, 20.866], [4.045, 8.878, 22.633], [7.929, 8.879, 21.152], [7.04, 5.138, 16.559], [8.204, 0.201, 17.027], [6.813, 7.129, 20.865], [1.236, 8.877, 22.683], [9.21, 6.965, 18.56], [9.294, 8.88, 22.628], [4.043, 5.382, 22.638], [1.385, 9.483, 15.27], [5.859, 5.71, 15.119], [0.469, 1.52, 15.763], [9.696, 6.396, 11.836], [5.962, 1.819, 10.656], [10.059, 3.802, 15.296], [4.053, 2.574, 14.906], [0.134, 1.952, 18.882], [1.578, 1.889, 12.059], [7.639, 6.997, 17.29], [0.146, 0.204, 13.355], [1.979, 3.68, 11.025]]}, "structure_after_r2SCAN": {"cell_angstrom": [10.5, 10.5, 28.0], "elements": "O O Si O O O O Si Si O O Si O O O Si O O Si Si Si O O Si O O O Si O O Si Si O O O O O Si Si O O O Si Si O O Si O O Si O O O O O O O O O Si O Si Si O O O O Si Si O O Si Hf O O O Hf Hf O O O Hf O Hf O Hf Hf O O Hf Hf O O O O Hf O O O O Hf Hf O Hf Hf O O O O O O O O O Hf Hf Hf Hf O O O O O Hf O O Hf O O O O Hf O O O Hf Hf O O O Hf O O O O O Zr O Zr Dy O Dy O O O", "tags": "10001011101011000110110111110011001110110101000100010101111001010000100011221212111121222222212221121212211211221112122212211111111212221122122111111111111", "positions_angstrom": [[9.767, 1.534, 11.134], [0.514, 7.755, 8.108], [7.578, 5.099, 6.147], [5.448, 2.96, 7.501], [5.772, 7.272, 13.526], [6.96, 9.418, 5.929], [9.333, 4.096, 11.426], [9.162, 2.69, 12.104], [3.348, 0.12, 9.626], [1.35, 4.02, 5.562], [8.146, 8.895, 12.78], [0.034, 3.964, 6.547], [2.532, 0.394, 10.954], [5.588, -0.45, 16.729], [3.249, 5.728, 5.792], [6.077, 6.374, 8.4], [7.47, 6.648, 5.573], [9.787, 6.336, 9.791], [9.166, 0.283, 10.227], [3.808, 7.034, 6.557], [5.173, 4.972, 10.748], [5.988, 4.11, 11.836], [5.039, 7.69, 5.728], [6.177, 2.504, 12.049], [2.782, 3.416, 13.651], [7.702, 2.309, 12.629], [7.619, -0.089, 10.5], [5.013, 6.391, 14.688], [6.71, 7.757, 7.833], [0.316, 5.029, 7.738], [6.211, 0.377, 9.833], [1.019, -0.124, 14.477], [4.504, 6.445, 7.931], [2.979, 3.756, 7.634], [10.23, 2.652, 13.358], [2.339, 0.684, 13.968], [-0.034, 4.737, 18.725], [4.164, 3.02, 8.458], [2.34, 5.069, 11.014], [9.936, 9.507, 10.827], [4.05, 3.232, 5.31], [1.809, 5.992, 9.78], [5.555, 2.891, 5.894], [9.743, 9.059, 12.393], [9.461, 0.794, 8.741], [3.743, 1.508, 8.866], [9.966, 0.881, 7.211], [4.851, 9.994, 9.974], [0.534, 10.145, 6.898], [2.902, 4.169, 6.042], [2.411, 9.718, 8.638], [6.079, 6.102, 10.001], [6.595, 4.036, 5.382], [3.828, 5.592, 11.414], [0.008, 2.388, 6.934], [5.235, 1.866, 13.156], [5.066, 7.232, 16.128], [3.471, 5.962, 14.286], [1.483, 5.401, 12.483], [0.559, 6.25, 8.749], [9.084, 4.483, 5.981], [7.419, 7.591, 13.507], [1.488, 8.949, 7.552], [4.595, 3.964, 9.656], [8.576, 0.774, 6.401], [6.12, 1.372, 5.719], [6.996, 5.216, 7.682], [7.029, 0.372, 6.655], [2.262, 4.928, 13.903], [2.605, 8.134, 6.666], [6.599, 0.377, 8.28], [6.583, 7.89, 6.209], [1.515, 1.095, 17.367], [2.88, 8.213, 18.776], [6.367, 4.661, 22.516], [1.448, -0.587, 20.71], [4.225, 2.96, 18.29], [2.559, 8.16, 20.992], [8.751, 4.651, 15.515], [9.224, 2.911, 20.512], [5.665, 2.66, 16.512], [1.398, 4.98, 17.301], [7.663, 7.903, 15.078], [9.43, 2.951, 18.469], [3.924, 1.163, 22.48], [1.743, 8.247, 16.862], [-0.028, -0.591, 22.097], [3.978, -0.586, 20.516], [9.173, 1.162, 22.472], [2.562, 1.162, 21.001], [7.808, 4.66, 20.988], [9.171, 4.665, 22.468], [6.368, 8.156, 22.517], [2.838, 1.159, 18.93], [1.115, 1.161, 22.524], [5.223, -0.593, 22.101], [3.975, 2.91, 20.517], [2.772, 6.423, 16.916], [8.361, 8.195, 18.786], [6.694, 2.908, 20.709], [4.286, 6.533, 18.254], [5.222, 6.408, 22.095], [0.011, 7.68, 12.572], [5.222, 2.909, 22.102], [7.81, 1.16, 20.994], [8.336, 2.519, 16.694], [2.785, 4.578, 18.792], [1.445, 2.911, 20.711], [5.268, 4.753, 18.001], [5.457, 8.167, 18.508], [9.222, 6.409, 20.505], [6.695, -0.591, 20.707], [7.98, 4.461, 18.764], [1.159, 4.762, 15.148], [6.786, 1.109, 17.232], [-0.03, 2.91, 22.1], [6.835, 8.296, 16.795], [2.558, 4.662, 20.994], [1.114, 4.663, 22.518], [9.226, -0.586, 20.51], [8.095, 6.327, 12.765], [3.973, 6.408, 20.51], [6.367, 1.157, 22.521], [4.248, -0.578, 18.371], [8.012, 1.212, 18.898], [0.249, 6.776, 17.294], [9.317, -0.46, 18.459], [5.348, 1.227, 18.66], [0.478, 3.066, 17.031], [2.903, -0.418, 16.863], [2.969, 2.591, 16.779], [-0.03, 6.41, 22.092], [0.547, 9.548, 17.747], [1.441, 6.411, 20.7], [3.925, 8.158, 22.467], [7.808, 8.159, 20.986], [6.948, 4.452, 16.533], [8.105, -0.476, 16.884], [6.692, 6.41, 20.699], [1.116, 8.157, 22.517], [9.09, 6.277, 18.387], [9.174, 8.161, 22.462], [3.923, 4.663, 22.472], [1.295, 8.902, 15.075], [5.835, 5.023, 15.033], [0.39, 0.925, 15.601], [9.753, 6.026, 11.714], [6.011, 1.813, 10.583], [9.946, 3.172, 15.265], [3.945, 1.969, 14.773], [0.025, 1.251, 18.722], [1.656, 1.878, 12.068], [7.454, 6.348, 17.218], [-0.047, -0.231, 13.253], [2.082, 3.524, 10.795]]}, "notes_on_the_results": {"known_limit": "Where our DFT code holds a lanthanide's 4f shell in the core, it uses pslibrary's PAW files with an added f projector. That projector was set by agreement with VASP, so a repeat in VASP isn't wholly independent. "}, "run_times": ["melt and quench of 2 cells with the learned potential PET-MAD, 64 runs (155 atoms): 1,913 to 5,503 s each on 4 vCPUs (AMD EPYC, Intel Xeon).", "r²SCAN relaxation in our DFT code, 128 runs (155 atoms): 96 to 713 s each on 16 vCPUs (AMD EPYC, Intel Xeon).", "HSE06 single point in our DFT code, 4 runs (155 atoms): 552 to 812 s each on 16 vCPUs (AMD EPYC)."]}